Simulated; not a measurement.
{"formula": "AgGaI4", "space_group": "I-4", "property": "refractive index and optical absorption", "method": {"name": "r²SCAN with spin–orbit coupling, by independent particles, with the shift that would give HSE06's gap without the coupling, and without excitons, local fields or phonons", "program": "dft", "known_error": "In our tests it missed 15 measured gaps of compounds of Tl, Pb or Bi by 0.4 eV on average, mostly too low, and eight refractive indices were 4% too high."}, "notes": ["Each transition is smeared by 0.1 eV, which limits how well an onset is placed.", "The onsets share the error of HSE06's gap. In our tests on 80 compounds of Cu or Ag, HSE06 missed the measured gap by 0.35 eV on average, and was usually too narrow.", "The remaining notes are on the crystal's structure and ground state.", "r²SCAN+rVV10 puts Cu's and Ag's filled d levels too high, so such a compound's gap is typically 1 to 2 eV too narrow, and can close.", "With spin–orbit coupling a gap in r²SCAN+rVV10 is usually too narrow, so it needn't be nearer the real one than the gap without."], "structure": {"cell": {"a": 6.291, "c": 11.616}, "sites": [["Ag", "2a", 0, 0, 0], ["Ga", "2c", 0, 0.5, 0.25], ["I", "8g", 0.2198, 0.2409, 0.3727]], "relaxed_in": "r²SCAN+rVV10", "starting_structure": "a calculated one, made by putting other elements into a structure from the Materials Project or the Crystallography Open Database and relaxing it with the learned potential PET-OMat"}, "values": {"refractive_index_at_long_wavelengths": 2.12, "electronic_permittivity": 4.51, "refractive_index_at_589_nm": 2.23, "refractive_index_at_589_nm_by_polarisation": {"across c": 2.23, "along c": 2.24}, "birefringence_at_long_wavelengths": 0.003, "birefringence_at_589_nm": 0.007, "abbe_number": 13, "onset_of_direct_absorption_at_1_per_μm_eV": 3.07, "onset_above_band_gap_eV": 0.03, "onset_of_direct_absorption_at_10_per_μm_eV": 3.4, "direct_absorption_at_589_nm_per_μm": 0, "efficiency_of_an_ideal_solar_cell_0.5_μm_thick_by_direct_absorption_percent": 3.7}, "ground_state": {"method": "r²SCAN+rVV10", "program": "dft", "energy_above_hull_meV_per_atom": 0, "magnetic_order": "none"}, "notes_on_the_results": {"notes": ["Every transition is moved up by 0.62 eV, which without the coupling would make the least direct gap 3.34 eV, as in HSE06. The coupling narrows r²SCAN's least direct gap by 0.29 eV, to 2.43 eV, which the shift makes 3.05 eV. It narrows r²SCAN's band gap by 0.27 eV, and the same change turns the 3.32 eV in HSE06 into 3.04 eV.", "The polarisations' onsets lie close together: their spread, from where one reaches 1 per μm to where all do, is 0.03 eV.", "Up to 10 eV, the mean ε₂, smoothed by 0.1 eV, has peaks of 5.9 at 5.9 eV, 6.0 at 7.2 eV and 6.1 at 8.4 eV.", "Sunlight (AM1.5G) offers 1.6 mA/cm² above the band gap of 3.04 eV, of which a film 500 nm thick on a mirror, with no reflection at its front, absorbs 1.5. With only the radiative loss of a perfect absorber with that gap, a film's efficiency would be 3.7%.", "Without the coupling, by the same functional and shift, absorption would reach 1 per μm at 3.34 eV, which is 0.02 eV above its band gap of 3.32 eV; the index at 589 nm would be 2.21; the Abbe number would be 14.2; a film's efficiency would be 2.0%."]}, "run_times": {"this_property": ["r²SCAN single point, 2 runs (6 atoms): 4 s (36 k-points) and 13 s (200 k-points) on 4 vCPUs (AMD EPYC).", "r²SCAN single point with band energies, 2 runs (6 atoms, 36 k-points): 18 s (bands at 42 k-points) and 23 s (bands at 62 k-points) on 4 vCPUs (AMD EPYC).", "HSE06 single point with band energies (6 atoms, 4×4×4 k-mesh, bands at 1 k-point): 14 s on 16 vCPUs (AMD EPYC).", "r²SCAN+SOC single point with band energies (6 atoms, 36 k-points, with a search for the band edges over many further k-points): 9 s on 16 vCPUs (AMD EPYC).", "r²SCAN+SOC single point with independent-particle optics (6 atoms, 4×4×4 k-mesh, 16×16×16 k-mesh for the optics, 180 bands): 6.4 min on 16 vCPUs (AMD EPYC).", "r²SCAN single point with independent-particle optics (6 atoms, 4×4×4 k-mesh, 16×16×16 k-mesh for the optics, 90 bands): 75 s on 16 vCPUs (AMD EPYC).", "r²SCAN single point with independent-particle optics (6 atoms, 75 k-points, 90 bands, k·p interpolation between the k-points): 20 s on 4 vCPUs (AMD EPYC).", "Together these used 2.2 vCPU-hours."]}}